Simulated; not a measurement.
{"formula": "Ni3TeSe", "space_group": "P2_1/m", "property": "relaxed structure and formation energy", "method": {"name": "r²SCAN", "program": "dft", "known_error": "On magnetic metals in our tests, it missed measured formation enthalpies by 0.08 eV per atom and volumes by 2% on average. Its competing phases and elements may have used any of our builds. Put on one zero, their energies agreed within 0.13 meV per atom in nine of ten, but about one magnetic run in fifty ended in another state."}, "notes": ["A learned potential took the relaxation's first steps, and DFT finished it. No distortion of lower symmetry was looked for, except any that an order of spins or orbitals brings, so the crystal may be unstable against one.", "The values with spin–orbit coupling rest on a further run, with no atom moved and the spins started along c. All the others leave it out.", "The hull is built from a list of measured and predicted phases of these elements, in the same method. Most of those were relaxed by a learned potential and then loosely by DFT, which in a few left the potential's cell as it was.", "In our tests the cohesive energies of 22 transition metals missed by 0.4 eV per atom on average, and a compound carries its elements' errors in proportion.", "The states at the Fermi level are averaged over about 0.1 eV.", "A label such as Ni1 counts that element's sites, in the structure's order.", "The formation energy is relative to ferromagnetic fcc Ni, trigonal Te and trigonal Se.", "Our list of phases has no other structure of this formula, so none was compared.", "r²SCAN can give a metal moments that are too large, or that the real one lacks, and can choose the wrong order."], "structure": {"cell": {"a": 5.923, "b": 3.663, "c": 7.354, "beta": 90.49}, "sites": [["Ni", "2e", 0.0147, 0.25, 0.3797], ["Ni", "2e", 0.3134, 0.25, 0.6343], ["Ni", "2e", 0.9839, 0.25, 0.8657], ["Te", "2e", 0.7109, 0.25, 0.1207], ["Se", "2e", 0.7203, 0.25, 0.6157]], "relaxed_in": "r²SCAN", "before_relaxation": {"source": "a calculated one, made by putting other elements into a structure from the Materials Project or the Crystallography Open Database and relaxing it with the learned potential PET-OMat", "space_group": "P2_1/m", "cell": {"a": 5.815, "b": 3.713, "c": 7.438, "beta": 90.58}, "sites": [["Ni", "2e", 0.0103, 0.25, 0.3766], ["Ni", "2e", 0.3135, 0.25, 0.6311], ["Ni", "2e", 0.988, 0.25, 0.8702], ["Te", "2e", 0.7047, 0.25, 0.1225], ["Se", "2e", 0.7248, 0.25, 0.6187]]}}, "values": {"formation_energy_eV_per_atom": -0.164, "energy_above_hull_meV_per_atom": 61, "cohesive_energy_eV_per_atom": 3.92, "band_gap_eV": 0.0, "states_at_fermi_level_per_eV_per_atom": 0.6, "unenhanced_sommerfeld_coefficient_mJ_per_K2_per_mol_of_atoms": 1.41, "density_g_per_cm3": 7.96, "volume_Å3_per_atom": 15.96, "magnetic_order": "antiferromagnetic", "kind_of_order_is_decided_in_this_method": true, "net_moment_μB_per_formula_unit": 0.0, "formation_energy_with_spin_orbit_eV_per_atom": -0.159, "band_gap_with_spin_orbit_eV": 0.0, "states_at_fermi_level_with_spin_orbit_per_eV_per_atom": 0.6, "dimensions_of_bonding": 3, "is_polar": false, "nearest_neighbours_Å": {"Ni–Se": 2.4, "Ni–Te": 2.49}, "neighbours": {"Ni1": "3 Se (2 at 2.41 and 1 at 2.47 Å), 7 Ni (2 at 2.55, 3 at 2.57 and 2 at 2.67 Å) and 1 Te at 2.61 Å [NiSe₃Te tetrahedron, angles 91 to 117°]", "Ni2": "3 Se (1 at 2.42 and 2 at 2.60 Å), 4 Ni (1 at 2.57, 1 at 2.60 and 2 at 2.67 Å) and 2 Te at 2.57 Å", "Ni3": "1 Se at 2.40 Å, 3 Te (1 at 2.49 and 2 at 2.57 Å) and 5 Ni (2 at 2.57, 1 at 2.60 and 2 at 2.70 Å) [NiSeTe₃ tetrahedron, angles 91 to 119°]", "Te": "6 Ni (1 at 2.49, 4 at 2.57 and 1 at 2.61 Å)", "Se": "7 Ni at 2.40 to 2.60 Å"}, "lowest_mixture_of_other_formulas": [{"formula": "Ni3Se2", "space_group": "R32", "share_of_atoms": 0.5, "formation_energy_eV_per_atom": -0.289, "structure_is_from": "the Materials Project"}, {"formula": "Ni3Te2", "space_group": "R32", "share_of_atoms": 0.5, "formation_energy_eV_per_atom": -0.162, "structure_is_by_analogy": true}], "energy_above_that_mixture_meV_per_atom": 61}, "notes_on_the_results": {"notes": ["Through its 1 Te and 3 Se, Ni1 shares edges with 7 Ni, and corners with 9 Ni (Ni–Se/Te–Ni 95 to 139°). Through its 2 Te and 3 Se, Ni2 shares edges with 8 Ni, and corners with 12 Ni (Ni–Se/Te–Ni 121 to 139°). Through its 3 Te and 1 Se, Ni3 shares edges with 5 Ni, and corners with 11 Ni (Ni–Se/Te–Ni 91 to 127°).", "The Ni₃Te₂ in the mixture lies 14 meV per atom below a measured form, which is in space group P2_1/m (COD 1533591)."]}, "run_times": {"relaxation_and_ground_state": ["The learned potential PET-OMat, first guess at the structure, which DFT may not use (10 atoms): 9 s on 4 vCPUs (AMD EPYC).", "r²SCAN single point, 2 runs (10 atoms): 14 s (192 k-points, light settings) and 15 s (60 k-points, spin-polarised) on 4 vCPUs (AMD EPYC).", "r²SCAN single point, 26 runs: from 9 s (10 atoms, 192 k-points, spin-polarised, light settings) to 46 s (20 atoms, 100 k-points, spin-polarised, light settings) on 16 vCPUs (AMD EPYC), summing to 8.8 min.", "r²SCAN relaxation, 3 runs: from 14 s (10 atoms, 240 k-points, 6 steps) to 76 s (20 atoms, 270 k-points, spin-polarised, 5 steps) on 16 vCPUs (AMD EPYC), summing to 2.0 min.", "r²SCAN single point, 6 runs (spin-polarised, light settings): from 64 s (20 atoms, 100 k-points) to 3.2 min (20 atoms, 96 k-points) on 16 vCPUs (AMD EPYC), summing to 13 min.", "r²SCAN single point with band energies (20 atoms, 270 k-points, bands at 204 k-points, spin-polarised): 1.8 min on 16 vCPUs (AMD EPYC).", "r²SCAN single point with density of states (20 atoms, 72 k-points, 576-point k-mesh for the density of states, spin-polarised): 48 s on 16 vCPUs (AMD EPYC).", "r²SCAN+SOC single point with density of states (20 atoms, 72 k-points, 576-point k-mesh for the density of states): 3.3 min on 16 vCPUs (AMD EPYC).", "Together these used 7.9 vCPU-hours."]}}